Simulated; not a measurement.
{"formula": "Ni3Pd12Zn", "space_group": "P4/mmm", "property": "magnetic ground state among collinear orders", "method": {"name": "r²SCAN", "program": "dft", "known_error": "On metals of V to Ni other than oxides and halides in our tests, it told rightly whether a magnet has a net moment or is an antiferromagnet in 82 of 96, made strong magnets' net moments 14% too large on average, and gave moments to 13 of 22 that have no magnetic order. Its competing phases and elements may have used any of our builds. Put on one zero, their energies agreed within 0.13 meV per atom in nine of ten, but about one magnetic run in fifty ended in another state."}, "notes": ["The moments are spins alone, and a site's is that within a sphere whose radius is about 0.4 of its atom's shortest bond.", "A label such as Ni1 counts that element's sites, in the structure's order.", "Moments that are too large can reverse the polarisation's sign, as they do in iron.", "In our tests r²SCAN made most magnetic metals' net moments too large, a few by over half. A weak moment can be several times too large, and even a large one may not be real."], "caution": "Some of these results are doubtful; see the notes after them.", "values": {"magnetic_order": "ferromagnetic", "kind_of_order_is_decided_in_this_method": false, "net_moment_μB_per_formula_unit": 6.2, "magnetisation_T": 0.32, "site_moments_μB": {"Ni1": 1.02, "Ni2": 1.05, "Pd1": 0.36, "Pd2": 0.16, "Pd3": 0.31, "Pd4": 0.37, "Pd5": 0.23}, "spin_polarisation_at_fermi_level_percent": -53, "list_of_orders": [{"order": "parallel spins", "energy_meV_per_magnetic_atom": 0}, {"order": "spins opposed in none of the Ni1–Ni2 pairs at 3.80 Å, all of the Ni1–Ni1 pairs at 3.84 Å and none of the Ni2–Ni2 pairs at 7.77 Å (no moment on Pd)", "energy_meV_per_magnetic_atom": 3.0}, {"order": "spins opposed in none of the Ni1–Ni2 pairs at 3.80 Å, none of the Ni1–Ni1 pairs at 3.84 Å and all of the Ni2–Ni2 pairs at 7.77 Å", "energy_meV_per_magnetic_atom": 5.7}]}, "structure": {"cell": {"a": 3.836, "c": 15.38}, "sites": [["Ni", "1a", 0, 0, 0], ["Ni", "2g", 0, 0, 0.2474], ["Pd", "1c", 0.5, 0.5, 0], ["Pd", "1d", 0.5, 0.5, 0.5], ["Pd", "2h", 0.5, 0.5, 0.2481], ["Pd", "4i", 0, 0.5, 0.1244], ["Pd", "4i", 0, 0.5, 0.3721], ["Zn", "1b", 0, 0, 0.5]], "relaxed_in": "r²SCAN", "starting_structure": "a calculated one from the Alexandria database"}, "ground_state": {"method": "r²SCAN", "program": "dft", "energy_above_hull_meV_per_atom": 49}, "notes_on_the_results": {"notes": ["By their coarse meshes of k-points, the list's energies can be several meV off.", "The polarisation is averaged over about 0.1 eV, and is negative since it favours the minority spin.", "The magnetic order is undecided, since the lowest states are too close to rank with confidence. One of them has opposed spins and no net moment, and the values are for another.", "This is the lowest state found from 61 collinear starts. The list's distances and energies, per Ni, are from rougher runs with fewer k-points, on the structure relaxed from parallel spins. With the two compared states relaxed and with the full k-points, the best other state lies 1.5 meV per Ni higher. The list leaves out further states, from +6.5 up."]}}